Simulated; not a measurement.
{"material": "Ni(001) on MoN(0001) (δ-MoN structure)", "family": "metal films on conducting carbides and nitrides", "design": {"metal": "Ni(001)", "substrate": "MoN(0001)"}, "interface": "Ni(001) on MoN(0001) (δ-MoN structure)", "metal_structure": "fcc", "model": "A clean film on a clean face, at 0 K. It is strained to a common cell with at least six of its atoms to a layer, and never to a smaller one or a multiple of that, even where the two lattices match, so it usually meets the face at many different sites. The work of adhesion is the work to part them, or twice the metal's surface energy if that is less. The contact angle follows from it by the Young–Dupré equation.", "method": "r²SCAN+rVV10 with PAW at 450 eV, in the DFT code. The learned potential PET-MAD searched for the face's reconstruction and the film's placing, and DFT relaxed the lowest that it found, with the ceramic's lower half held and the film's outer layers rigid. There is no dipole correction. Each material's crystal and surface energy, and an insulator's band edges, were calculated once beforehand, and aren't among this design's timed runs.", "check_against_measurements": {"summary": "The work of adhesion was compared with published wetting, mostly read at second hand (Samsonov 1980, Xiao 1996, Nicholas 1998, Frage 2002, and others). Nearly all is of liquid drops, whose works were divided by 0.78, the median ratio of the liquids' measured tensions to the calculated surface energies. Only six pairs on these crystals were scored, too few for a verdict. Changes between Ag, Cu, Co and Ni on TiN were 0.89 J/m² off, against 1.68 for predicting none. The one change of substrate was 2.7 J/m² off, against a single doubtful angle for Co on ZrN, so the least change is supported only for a change of metal. On TiN and TiC, Ag, Cu, Co and Sn came out 0.5 to 1.2 J/m² too high. Pairs that reacted in the laboratory or were disputed were left out, though some are allowed here, such as Co on TiC. The angle was not scored, and the height is unchecked. Those six are all on the rock salt structure. Two that were found later, Cu on Mo₂C and Ag on Ti₂SnC, were missed by 0.1 and 0.2 J/m². The second was calculated to wet fully, so its value is just twice silver's surface energy. The other structures are unchecked, as are films of Sb, Bi and compounds.", "properties": {"work of adhesion": {"bar": "missed, with an error in a change of 1.30 J/m² where at most 0.45 was allowed, on 4 independent changes where 8 were needed", "least_change_taken_as_resolved": "1.5 J/m²"}}}, "warnings": ["The pair was screened for reactions by a potential with no spin, which can miss this metal's."], "work_of_adhesion_J_per_m2": 3.91, "work_to_part_J_per_m2": 3.91, "work_to_part_before_sides_relax_J_per_m2": 4.47, "work_to_part_by_PET_MAD_J_per_m2": 3.45, "given_back_as_sides_relax_J_per_m2": {"film": 0.27, "ceramic": 0.3}, "contact_angle_degrees": 70, "metal_surface_energy_J_per_m2": 2.91, "ceramic_surface_energy_mean_of_both_faces_J_per_m2": 2.77, "first_layer_above_highest_ceramic_atom_angstrom": 1.17, "first_layer_to_nearest_ceramic_atom": {"Ni–N": {"least_angstrom": 1.82, "mean_angstrom": 2.01, "film_atoms": 14, "film_atoms_near_the_least": 12, "near_means_within_angstrom": 0.35}, "Ni–Mo": {"least_angstrom": 2.59, "mean_angstrom": 2.71, "film_atoms": 14, "film_atoms_near_the_least": 14, "near_means_within_angstrom": 0.35}}, "in_the_top_angstrom_of_a_cell_of_the_bare_face": "2 N", "area_angstrom2": 85.1, "film_principal_strains": [0.0488, -0.0352], "angle_as_laid_between_film_shortest_in_plane_bond_and_face_shortest_repeat_degrees": 0.0, "k_mesh": [5, 2, 1], "crystals": ["MoN is indexed in P63mc, with a = 5.723 Å, c = 5.630 Å, as DFT relaxed it. It started from the Crystallography Open Database's entry 1532798, which PET-MAD relaxed first."], "structure_relaxed_by_PET_MAD": {"cell_angstrom": [[5.723, 0.0, 0.0], [-2.862, 14.87, 0.0], [0.0, 0.0, 28.221]], "elements": ["N", "N", "N", "N", "N", "N", "N", "N", "N", "Mo", "Mo", "Mo", "Mo", "Mo", "Mo", "Mo", "Mo", "Mo", "Mo", "Mo", "Mo", "N", "N", "N", "N", "N", "N", "N", "N", "N", "N", "N", "N", "Mo", "Mo", "Mo", "Mo", "Mo", "Mo", "Mo", "Mo", "Mo", "Mo", "Mo", "Mo", "N", "N", "N", "N", "N", "N", "N", "N", "N", "N", "N", "N", "Mo", "Mo", "Mo", "Mo", "Mo", "Mo", "Mo", "Mo", "Mo", "Mo", "Mo", "Mo", "N", "N", "N", "N", "N", "N", "N", "N", "N", "N", "N", "N", "Mo", "Mo", "Mo", "Mo", "Mo", "Mo", "Mo", "Mo", "Mo", "Mo", "Mo", "Mo", "N", "N", "N", "Ni", "Ni", "Ni", "Ni", "Ni", "Ni", "Ni", "Ni", "Ni", "Ni", "Ni", "Ni", "Ni", "Ni", "Ni", "Ni", "Ni", "Ni", "Ni", "Ni", "Ni", "Ni", "Ni", "Ni", "Ni", "Ni", "Ni", "Ni", "Ni", "Ni", "Ni", "Ni", "Ni", "Ni", "Ni", "Ni", "Ni", "Ni", "Ni", "Ni", "Ni", "Ni", "Ni", "Ni", "Ni", "Ni", "Ni", "Ni", "Ni", "Ni", "Ni", "Ni", "Ni", "Ni", "Ni", "Ni"], "positions_angstrom": [[2.853, 3.297, 5.509], [-0.009, 8.253, 5.509], [2.853, 13.21, 5.509], [1.432, 0.835, 5.507], [4.294, 5.792, 5.507], [1.432, 10.748, 5.507], [1.422, 5.79, 5.5], [-1.439, 10.746, 5.5], [4.284, 0.833, 5.5], [5.722, -0.0, 6.669], [2.86, 4.956, 6.669], [-0.001, 9.913, 6.669], [4.248, 2.454, 6.607], [1.387, 7.411, 6.607], [-1.475, 12.368, 6.607], [1.474, 2.451, 6.612], [-1.388, 7.408, 6.612], [1.474, 12.365, 6.612], [2.859, 0.045, 6.61], [-0.003, 5.002, 6.61], [2.859, 9.958, 6.61], [0.003, 3.298, 7.914], [2.865, 8.255, 7.914], [0.003, 13.212, 7.914], [1.44, 0.82, 8.093], [4.302, 5.777, 8.093], [1.44, 10.734, 8.093], [4.271, 0.84, 8.061], [1.409, 5.797, 8.061], [-1.452, 10.754, 8.061], [2.863, 3.303, 8.106], [0.001, 8.26, 8.106], [2.863, 13.216, 8.106], [5.654, 0.058, 9.484], [2.792, 5.015, 9.484], [-0.07, 9.971, 9.484], [1.321, 2.517, 9.449], [4.182, 7.473, 9.449], [1.321, 12.43, 9.449], [0.048, 4.83, 9.457], [2.91, 9.787, 9.457], [0.048, 14.743, 9.457], [4.413, 2.506, 9.453], [1.551, 7.462, 9.453], [-1.311, 12.419, 9.453], [2.862, 1.652, 10.747], [-0.0, 6.609, 10.747], [2.862, 11.566, 10.747], [4.292, 4.131, 10.925], [1.43, 9.088, 10.925], [-1.432, 14.044, 10.925], [0.0, 1.651, 10.925], [2.862, 6.608, 10.925], [0.0, 11.565, 10.925], [1.432, 4.131, 10.925], [-1.43, 9.088, 10.925], [1.432, 14.044, 10.925], [-2.817, 14.802, 12.298], [2.892, 4.88, 12.325], [0.054, 9.836, 12.308], [4.181, 2.462, 12.285], [1.326, 7.41, 12.283], [-1.533, 12.38, 12.274], [1.518, 2.467, 12.321], [-1.334, 7.418, 12.324], [1.543, 12.385, 12.306], [2.814, 0.13, 12.27], [-0.062, 5.08, 12.292], [2.812, 10.038, 12.261], [-0.055, 3.305, 13.69], [2.851, 8.258, 13.682], [0.014, 13.232, 13.656], [1.417, 0.825, 13.738], [4.249, 5.78, 13.768], [1.436, 10.755, 13.734], [4.295, 0.813, 13.679], [1.409, 5.778, 13.704], [-1.424, 10.725, 13.647], [2.724, 3.237, 16.207], [-0.043, 8.319, 16.197], [2.909, 13.18, 16.173], [5.719, -0.037, 15.024], [2.823, 4.954, 15.083], [-0.006, 9.932, 15.026], [1.309, 2.448, 15.091], [-1.511, 7.421, 15.118], [1.405, 12.392, 15.074], [-0.079, 4.929, 15.132], [2.849, 9.886, 15.07], [2.851, -0.029, 15.082], [4.233, 2.477, 15.047], [1.39, 7.468, 15.025], [-1.414, 12.39, 14.992], [4.311, 0.768, 16.284], [1.328, 5.818, 16.315], [-1.456, 10.76, 16.216], [4.289, 13.749, 17.343], [2.058, 12.492, 17.655], [5.607, 11.498, 17.329], [3.062, 15.875, 17.396], [6.536, 14.57, 17.626], [2.238, 18.056, 17.368], [5.465, 16.75, 17.494], [2.972, 21.086, 17.628], [0.967, 19.994, 17.458], [4.418, 19.045, 17.395], [1.642, 23.156, 17.631], [5.326, 21.93, 17.382], [0.389, 25.256, 17.665], [4.05, 24.076, 17.349], [6.067, 13.029, 19.266], [3.876, 12.053, 19.26], [1.573, 10.885, 19.258], [4.863, 15.202, 19.242], [2.646, 14.181, 19.264], [3.743, 17.354, 19.208], [1.462, 16.314, 19.255], [4.75, 20.52, 19.296], [2.522, 19.429, 19.288], [0.281, 18.416, 19.241], [3.488, 22.663, 19.296], [1.245, 21.532, 19.295], [2.244, 24.79, 19.261], [-0.031, 23.618, 19.264], [4.401, 13.605, 20.988], [2.152, 12.543, 20.988], [5.627, 11.481, 20.988], [3.174, 15.729, 20.988], [6.649, 14.667, 20.988], [1.948, 17.854, 20.988], [5.423, 16.792, 20.988], [2.97, 21.04, 20.988], [0.721, 19.978, 20.988], [4.196, 18.916, 20.988], [1.743, 23.164, 20.988], [5.218, 22.102, 20.988], [0.517, 25.289, 20.988], [3.992, 24.226, 20.988], [6.138, 13.074, 22.721], [3.89, 12.012, 22.721], [1.641, 10.95, 22.721], [4.912, 15.198, 22.721], [2.663, 14.136, 22.721], [3.685, 17.322, 22.721], [1.437, 16.26, 22.721], [4.707, 20.509, 22.721], [2.459, 19.447, 22.721], [0.21, 18.385, 22.721], [3.481, 22.633, 22.721], [1.232, 21.571, 22.721], [2.254, 24.758, 22.721], [0.006, 23.695, 22.721]]}, "structure_relaxed_by_DFT": {"cell_angstrom": [[5.723, 0.0, 0.0], [-2.862, 14.87, 0.0], [0.0, 0.0, 28.221]], "elements": ["N", "N", "N", "N", "N", "N", "N", "N", "N", "Mo", "Mo", "Mo", "Mo", "Mo", "Mo", "Mo", "Mo", "Mo", "Mo", "Mo", "Mo", "N", "N", "N", "N", "N", "N", "N", "N", "N", "N", "N", "N", "Mo", "Mo", "Mo", "Mo", "Mo", "Mo", "Mo", "Mo", "Mo", "Mo", "Mo", "Mo", "N", "N", "N", "N", "N", "N", "N", "N", "N", "N", "N", "N", "Mo", "Mo", "Mo", "Mo", "Mo", "Mo", "Mo", "Mo", "Mo", "Mo", "Mo", "Mo", "N", "N", "N", "N", "N", "N", "N", "N", "N", "N", "N", "N", "Mo", "Mo", "Mo", "Mo", "Mo", "Mo", "Mo", "Mo", "Mo", "Mo", "Mo", "Mo", "N", "N", "N", "Ni", "Ni", "Ni", "Ni", "Ni", "Ni", "Ni", "Ni", "Ni", "Ni", "Ni", "Ni", "Ni", "Ni", "Ni", "Ni", "Ni", "Ni", "Ni", "Ni", "Ni", "Ni", "Ni", "Ni", "Ni", "Ni", "Ni", "Ni", "Ni", "Ni", "Ni", "Ni", "Ni", "Ni", "Ni", "Ni", "Ni", "Ni", "Ni", "Ni", "Ni", "Ni", "Ni", "Ni", "Ni", "Ni", "Ni", "Ni", "Ni", "Ni", "Ni", "Ni", "Ni", "Ni", "Ni", "Ni"], "positions_angstrom": [[2.853, 3.297, 5.509], [-0.009, 8.253, 5.509], [2.853, 13.21, 5.509], [1.432, 0.835, 5.507], [4.294, 5.792, 5.507], [1.432, 10.748, 5.507], [1.422, 5.79, 5.5], [-1.439, 10.746, 5.5], [4.284, 0.833, 5.5], [5.722, -0.0, 6.669], [2.86, 4.956, 6.669], [-0.001, 9.913, 6.669], [4.248, 2.454, 6.607], [1.387, 7.411, 6.607], [-1.475, 12.368, 6.607], [1.474, 2.451, 6.612], [-1.388, 7.408, 6.612], [1.474, 12.365, 6.612], [2.859, 0.045, 6.61], [-0.003, 5.002, 6.61], [2.859, 9.958, 6.61], [0.003, 3.298, 7.914], [2.865, 8.255, 7.914], [0.003, 13.212, 7.914], [1.44, 0.82, 8.093], [4.302, 5.777, 8.093], [1.44, 10.734, 8.093], [4.271, 0.84, 8.061], [1.409, 5.797, 8.061], [-1.452, 10.754, 8.061], [2.863, 3.303, 8.106], [0.001, 8.26, 8.106], [2.863, 13.216, 8.106], [5.654, 0.058, 9.484], [2.792, 5.015, 9.484], [-0.07, 9.971, 9.484], [1.321, 2.517, 9.449], [4.182, 7.473, 9.449], [1.321, 12.43, 9.449], [0.048, 4.83, 9.457], [2.91, 9.787, 9.457], [0.048, 14.743, 9.457], [4.413, 2.506, 9.453], [1.551, 7.462, 9.453], [-1.311, 12.419, 9.453], [2.862, 1.652, 10.747], [0.0, 6.609, 10.747], [2.862, 11.566, 10.747], [4.292, 4.131, 10.925], [1.43, 9.088, 10.925], [-1.432, 14.044, 10.925], [0.0, 1.651, 10.925], [2.862, 6.608, 10.925], [0.0, 11.565, 10.925], [1.432, 4.131, 10.925], [-1.43, 9.088, 10.925], [1.432, 14.044, 10.925], [-2.835, 14.865, 12.252], [2.89, 4.954, 12.274], [0.049, 9.9, 12.258], [4.224, 2.395, 12.256], [1.363, 7.344, 12.252], [-1.5, 12.317, 12.243], [1.464, 2.432, 12.277], [-1.395, 7.386, 12.285], [1.486, 12.352, 12.266], [2.834, 0.131, 12.288], [-0.059, 5.082, 12.308], [2.827, 10.04, 12.276], [-0.07, 3.316, 13.714], [2.865, 8.261, 13.718], [0.028, 13.239, 13.692], [1.415, 0.833, 13.768], [4.247, 5.799, 13.814], [1.454, 10.779, 13.773], [4.272, 0.821, 13.713], [1.395, 5.787, 13.722], [-1.436, 10.726, 13.669], [2.726, 3.283, 16.192], [0.004, 8.364, 16.2], [2.962, 13.218, 16.182], [5.71, -0.01, 15.03], [2.8, 4.97, 15.076], [0.004, 9.952, 15.018], [1.32, 2.479, 15.078], [-1.499, 7.444, 15.143], [1.418, 12.418, 15.1], [-0.051, 4.95, 15.141], [2.882, 9.901, 15.086], [2.867, -0.008, 15.104], [4.214, 2.474, 15.053], [1.388, 7.468, 15.027], [-1.419, 12.395, 14.985], [4.372, 0.841, 16.298], [1.408, 5.864, 16.323], [-1.388, 10.8, 16.228], [4.373, 13.731, 17.379], [2.095, 12.525, 17.67], [5.669, 11.525, 17.364], [3.185, 15.886, 17.413], [6.603, 14.612, 17.634], [2.29, 18.077, 17.355], [5.551, 16.781, 17.477], [3.051, 21.131, 17.642], [1.031, 20.089, 17.415], [4.461, 19.061, 17.454], [1.71, 23.179, 17.657], [5.372, 22.048, 17.404], [0.441, 25.272, 17.673], [4.074, 24.167, 17.381], [6.128, 13.064, 19.284], [3.926, 12.078, 19.274], [1.631, 10.924, 19.281], [4.92, 15.232, 19.251], [2.711, 14.209, 19.272], [3.802, 17.387, 19.218], [1.523, 16.342, 19.258], [4.816, 20.564, 19.302], [2.57, 19.472, 19.276], [0.35, 18.457, 19.233], [3.545, 22.7, 19.308], [1.298, 21.573, 19.309], [2.293, 24.824, 19.28], [0.02, 23.667, 19.291], [4.454, 13.642, 21.012], [2.205, 12.58, 21.012], [5.68, 11.518, 21.012], [3.227, 15.766, 21.012], [6.702, 14.704, 21.012], [2.001, 17.89, 21.012], [5.476, 16.828, 21.012], [3.023, 21.077, 21.012], [0.774, 20.015, 21.012], [4.249, 18.953, 21.012], [1.796, 23.201, 21.012], [5.271, 22.139, 21.012], [0.57, 25.326, 21.012], [4.045, 24.263, 21.012], [6.191, 13.111, 22.745], [3.943, 12.049, 22.745], [1.694, 10.987, 22.745], [4.965, 15.235, 22.745], [2.716, 14.173, 22.745], [3.738, 17.359, 22.745], [1.49, 16.297, 22.745], [4.76, 20.546, 22.745], [2.512, 19.484, 22.745], [0.263, 18.422, 22.745], [3.534, 22.67, 22.745], [1.285, 21.608, 22.745], [2.307, 24.794, 22.745], [0.059, 23.732, 22.745]]}, "run_times": ["search of a film's placings with PET-MAD (152 atoms): 124 s on 16 vCPUs (Intel Xeon).", "r²SCAN+rVV10 relaxation of a slab (152 atoms): 1,325 s on 60 vCPUs (Intel Xeon).", "r²SCAN+rVV10 relaxation of a slab, 4 runs (56 to 96 atoms): 45 to 1,839 s each on 16 vCPUs (AMD EPYC, Intel Xeon)."]}